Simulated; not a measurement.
{"material": "amorphous La₀.₇Nb₀.₃O₁.₈ on monolayer MoS₂", "family": "amorphous insulators on monolayer channels", "design": {"channel": "MoS2", "host": "La", "guest": "Nb", "share": 0.3, "nitrogen": 0}, "what": "one periodic stack of amorphous La₀.₇Nb₀.₃O₁.₈ and monolayer MoS₂, with two interfaces", "formula": "La25Mo12Nb11H8O69S24", "method": "A stack is periodic, with one perfect trigonal prismatic sheet of 12 formula units between the two faces of a film of the insulator. The film was melted and quenched alone by the learned potential PET-MAD, with every mass set to 25 u, and four hydrogens on each face, which extra anions balance (two H₂O in an oxide). Restraints kept it within 21 Å, the anions apart, and each hydrogen on an anion near its face. That potential, with D3's dispersion, laid the sheet on the film and set the stack's height. Then r²SCAN+rVV10 relaxed its atoms for up to about eight steps at Γ, and r²SCAN at one other k-point lined up the sheet and the film's middle by the potentials at their atoms. The insulator's edges are medians over 6 cells of the glass alone, which PET-MAD quenched and r²SCAN relaxed. They are from PBE0 with 1/ε∞ of exact exchange, in one snapshot of PET-MAD's zero-point and 300 K vibrations. The sheet is cut from the 2H crystal, as r²SCAN+rVV10 relaxes that. Its edges are the free sheet's in HSE06, each moved as spin–orbit coupling moves r²SCAN's. The code is our DFT code, but for the crystal, the spin–orbit shifts and the glass's ε∞, which are VASP's.", "check_against_measurements": {"summary": "This method failed its check, against 20 barriers for holes by photoemission on MoS₂ and WS₂ of one or more layers. A change of insulator was 1.31 eV off (root mean square), where 0.5 was allowed and predicting no change gives 1.28. The values were 1.0 eV off, and the worst, one each of TiO₂ and ZnO, 2.5 eV. Three changes of channel on silica were 0.95 eV off, against 0.57. Six conduction edges by internal photoemission were from 0.4 eV too low to 1.4 eV too high. These figures are from before hydrogen was tethered to the anions in the melt. The channel's gap, which the barrier for electrons subtracts, is unchecked, as are the density, the permittivity and the bonds.", "properties": {}}, "caveats": ["The barriers rest on the dipoles of the film's faces, which the potential and the assumed amount of hydrogen set, and the standard errors leave that out. The potential feels no long-range field, and nothing keeps a film unpolarised. So a stack's barriers are for the film's middle, between faces whose own can differ by 2 eV. An insulator that is grown on a sheet may meet it quite differently, and its screening of the sheet's gap isn't included.", "A stack has a gap if r²SCAN gives it over 0.3 eV at its one k-point. The others are averaged in, and the mean is unsound if they are the majority.", "By our own rule, a cell is partly crystallised if its cations' strongest Bragg peak is over half a perfect crystal's. Glassy ones have 0.15 to 0.4 of it, and some lie between.", "The hybrid's gaps of these glasses can miss those of real films by about 2 eV either way. Silica's is 9.9 eV against a measured 8.9 (Afanas'ev and Stesmans, 2000).", "The quick quench leaves defects in some films, such as molecules of water, or silicon with under four anions."], "this_stack": {"electron_barrier_ev": 3.388, "hole_barrier_ev": -0.095, "r2scan_gap_at_one_k_point_ev": 1.101}, "mean_of_all_stacks": {"electron_barrier_ev": 3.017, "hole_barrier_ev": 0.274, "percent_with_a_gap": 100.0}, "partly_crystallised": false, "strongest_bragg_peak_of_the_cations": 0.272, "closest_pair_across_without_hydrogen": {"atoms": "S–O", "angstrom": 2.94}, "hydrogens_on_no_anion": 0, "oxygens_with_two_or_more_hydrogens": 1, "quench_ps": 15.3, "structure_from_learned_potential": {"lattice_angstrom": [[11.0, 0.0, 0.0], [-5.5, 9.526, 0.0], [0.0, 0.0, 24.989]], "sites_fractional": [["Mo", 0.1639, 0.6564, 0.0643], ["S", 0.8306, 0.3208, 0.0032], ["S", 0.8299, 0.3215, 0.1281], ["Mo", 0.3304, 0.9901, 0.0646], ["S", 0.9964, 0.6552, 0.0023], ["S", 0.9977, 0.6577, 0.1255], ["Mo", 0.1634, 0.155, 0.0652], ["S", 0.8291, 0.8216, 0.0035], ["S", 0.8312, 0.8223, 0.1277], ["Mo", 0.3301, 0.4861, 0.065], ["S", 0.9967, 0.1549, 0.0034], ["S", 0.9968, 0.1543, 0.1279], ["Mo", 0.4976, 0.8224, 0.0642], ["S", 0.1633, 0.4872, 0.0031], ["S", 0.1646, 0.4902, 0.1269], ["Mo", 0.4978, 0.3216, 0.0658], ["S", 0.1628, 0.9897, 0.0024], ["S", 0.1622, 0.9888, 0.127], ["Mo", 0.6667, 0.6539, 0.0652], ["S", 0.3308, 0.3205, 0.0032], ["S", 0.3299, 0.3209, 0.1279], ["Mo", 0.8298, 0.9879, 0.0656], ["S", 0.4984, 0.6521, 0.0032], ["S", 0.4998, 0.6539, 0.1247], ["Mo", 0.6639, 0.1548, 0.0655], ["S", 0.3297, 0.823, 0.0022], ["S", 0.3297, 0.8234, 0.1258], ["Mo", 0.8296, 0.4874, 0.0651], ["S", 0.4987, 0.1568, 0.003], ["S", 0.498, 0.1553, 0.1276], ["Mo", 0.9963, 0.823, 0.0646], ["S", 0.6635, 0.487, 0.0029], ["S", 0.6651, 0.488, 0.1283], ["Mo", 0.9962, 0.3206, 0.0658], ["S", 0.6653, 0.99, 0.0029], ["S", 0.6625, 0.9873, 0.1274], ["La", 0.3148, 0.8755, 0.4636], ["O", 0.9678, 0.3989, 0.5893], ["O", 0.1665, 0.1638, 0.8198], ["O", 0.9122, 0.441, 0.7282], ["Nb", 0.4459, 0.3545, 0.6817], ["O", 0.8597, 0.8605, 0.6369], ["O", 0.8865, 0.162, 0.7618], ["O", 0.8288, 0.4662, 0.3902], ["O", 0.5931, 0.3631, 0.7322], ["La", 0.7355, 0.0041, 0.6432], ["O", 0.6408, 0.2463, 0.5016], ["La", 0.4143, 0.1806, 0.547], ["La", 0.0724, 0.9114, 0.8183], ["O", 0.6837, 0.6767, 0.4877], ["La", 0.0424, 0.4691, 0.4193], ["La", 0.1322, 0.0892, 0.2643], ["La", 0.0204, 0.6431, 0.5684], ["O", 0.1775, 0.483, 0.715], ["O", 0.0834, 0.7429, 0.4237], ["O", 0.7724, 0.5038, 0.5815], ["O", 0.8218, 0.7486, 0.7908], ["O", 0.2528, 0.7046, 0.313], ["O", 0.9726, 0.8395, 0.5506], ["Nb", 0.0259, 0.8452, 0.3821], ["La", 0.4371, 0.2473, 0.8134], ["Nb", 0.9213, 0.2015, 0.3194], ["O", 0.2896, 0.6451, 0.4176], ["La", 0.6328, 0.7111, 0.8548], ["O", 0.2763, 0.3154, 0.6452], ["Nb", 0.436, 0.7891, 0.5659], ["Nb", 0.8117, 0.2797, 0.536], ["O", 0.6855, 0.2634, 0.8154], ["O", 0.9941, 0.5304, 0.2376], ["La", 0.1029, 0.2237, 0.7223], ["O", 0.4923, 0.8174, 0.4902], ["La", 0.149, 0.1651, 0.4469], ["O", 0.4805, 0.2266, 0.6422], ["La", 0.1908, 0.5021, 0.2611], ["La", 0.4333, 0.6507, 0.713], ["O", 0.1893, 0.3824, 0.4791], ["O", 0.4832, 0.3992, 0.517], ["La", 0.3602, 0.966, 0.6814], ["O", 0.5977, 0.4851, 0.841], ["La", 0.4942, 0.058, 0.3065], ["La", 0.7031, 0.7879, 0.3144], ["O", 0.6301, 0.1074, 0.7076], ["O", 0.9458, 0.9239, 0.4256], ["O", 0.1686, 0.0054, 0.3495], ["La", 0.4282, 0.5632, 0.468], ["La", 0.6757, 0.6524, 0.5806], ["O", 0.9029, 0.7384, 0.3292], ["La", 0.8096, 0.46, 0.3032], ["Nb", 0.0989, 0.6017, 0.724], ["O", 0.7493, 0.1917, 0.3054], ["O", 0.6374, 0.5524, 0.2919], ["O", 0.9034, 0.0153, 0.3084], ["La", 0.6917, 0.4618, 0.4619], ["O", 0.8241, 0.6291, 0.699], ["O", 0.9788, 0.2129, 0.3915], ["Nb", 0.4735, 0.4153, 0.3269], ["O", 0.7096, 0.1838, 0.599], ["O", 0.4351, 0.9258, 0.3828], ["O", 0.4136, 0.5791, 0.3248], ["O", 0.3007, 0.3042, 0.2932], ["O", 0.4747, 0.7758, 0.8983], ["O", 0.1388, 0.1433, 0.5431], ["O", 0.55, 0.54, 0.662], ["O", 0.3955, 0.7143, 0.2228], ["O", 0.609, 0.969, 0.8124], ["Nb", 0.7089, 0.1326, 0.7762], ["Nb", 0.8409, 0.8009, 0.7145], ["O", 0.3414, 0.0305, 0.7667], ["O", 0.3973, 0.9449, 0.5588], ["O", 0.3459, 0.336, 0.7459], ["O", 0.6568, 0.8664, 0.5672], ["O", 0.5488, 0.293, 0.3215], ["O", 0.102, 0.6861, 0.66], ["La", 0.3676, 0.8285, 0.8265], ["O", 0.5436, 0.8694, 0.2965], ["O", 0.2906, 0.0741, 0.4679], ["O", 0.2353, 0.6745, 0.5405], ["O", 0.5985, 0.7779, 0.3935], ["O", 0.0117, 0.4129, 0.3271], ["Nb", 0.4018, 0.7407, 0.3555], ["O", 0.0473, 0.2515, 0.26], ["O", 0.4156, 0.5997, 0.5687], ["La", 0.7314, 0.9071, 0.4707], ["O", 0.3168, 0.0378, 0.2448], ["O", 0.9083, 0.4602, 0.4951], ["O", 0.9924, 0.1322, 0.6322], ["O", 0.6848, 0.8282, 0.7145], ["La", 0.1685, 0.3739, 0.5742], ["O", 0.8671, 0.1629, 0.5069], ["O", 0.4754, 0.4247, 0.4016], ["O", 0.2899, 0.9843, 0.8732], ["O", 0.1917, 0.0, 0.6279], ["O", 0.4701, 0.8331, 0.6428], ["O", 0.3033, 0.7614, 0.7357], ["O", 0.019, 0.9599, 0.7307], ["O", 0.4548, 0.6734, 0.8002], ["O", 0.0639, 0.679, 0.7895], ["La", 0.7487, 0.3684, 0.6582], ["La", 0.7892, 0.5148, 0.7906], ["Nb", 0.0427, 0.9971, 0.5958], ["O", 0.8982, 0.8797, 0.8811], ["H", 0.3365, 0.0351, 0.2074], ["H", 0.9979, 0.5813, 0.2056], ["H", 0.4541, 0.7186, 0.1933], ["H", 0.4598, 0.7847, 0.2514], ["H", 0.281, 0.9837, 0.9117], ["H", 0.4983, 0.829, 0.931], ["H", 0.9187, 0.9154, 0.9171], ["H", 0.1217, 0.1848, 0.8486]]}, "structure_after_r2scan": {"lattice_angstrom": [[11.0, 0.0, 0.0], [-5.5, 9.526, 0.0], [0.0, 0.0, 24.989]], "sites_fractional": [["Mo", 0.1392, 0.6288, 0.0589], ["S", 0.8061, 0.2942, 0.997], ["S", 0.8057, 0.2954, 0.1226], ["Mo", 0.3053, 0.9614, 0.0591], ["S", 0.9717, 0.6278, 0.9961], ["S", 0.9719, 0.6294, 0.1204], ["Mo", 0.1387, 0.1282, 0.0595], ["S", 0.8034, 0.7934, 0.9969], ["S", 0.8053, 0.7936, 0.122], ["Mo", 0.3049, 0.4598, 0.059], ["S", 0.9718, 0.1283, 0.9973], ["S", 0.9719, 0.1273, 0.1224], ["Mo", 0.4715, 0.7941, 0.059], ["S", 0.1381, 0.4605, 0.9969], ["S", 0.14, 0.4629, 0.1221], ["Mo", 0.4723, 0.2945, 0.0594], ["S", 0.1382, 0.962, 0.9967], ["S", 0.1376, 0.9606, 0.1217], ["Mo", 0.6391, 0.6263, 0.0592], ["S", 0.3055, 0.2938, 0.9966], ["S", 0.3053, 0.2941, 0.1222], ["Mo", 0.8053, 0.9606, 0.0598], ["S", 0.4719, 0.6265, 0.9967], ["S", 0.4728, 0.6257, 0.1202], ["Mo", 0.6397, 0.1286, 0.0597], ["S", 0.3055, 0.795, 0.9964], ["S", 0.305, 0.7952, 0.1214], ["Mo", 0.8053, 0.4606, 0.0591], ["S", 0.4734, 0.1286, 0.9968], ["S", 0.4726, 0.1281, 0.1217], ["Mo", 0.9713, 0.7948, 0.0586], ["S", 0.6386, 0.46, 0.9964], ["S", 0.6393, 0.4605, 0.122], ["Mo", 0.972, 0.2949, 0.0601], ["S", 0.64, 0.9623, 0.9976], ["S", 0.638, 0.9603, 0.1221], ["La", 0.3278, 0.8878, 0.466], ["O", 0.9744, 0.4061, 0.5903], ["O", 0.1745, 0.1687, 0.8244], ["O", 0.9147, 0.4361, 0.7346], ["Nb", 0.4544, 0.3582, 0.6858], ["O", 0.8621, 0.8639, 0.6416], ["O", 0.896, 0.1664, 0.771], ["O", 0.8366, 0.4803, 0.3926], ["O", 0.5999, 0.3649, 0.7367], ["La", 0.7421, 0.0094, 0.6482], ["O", 0.6415, 0.2506, 0.5065], ["La", 0.4123, 0.1872, 0.5522], ["La", 0.0772, 0.917, 0.8204], ["O", 0.6859, 0.6795, 0.4898], ["La", 0.0512, 0.4785, 0.4231], ["La", 0.1484, 0.1078, 0.2721], ["La", 0.0263, 0.6495, 0.5673], ["O", 0.1786, 0.483, 0.7141], ["O", 0.0966, 0.7545, 0.4256], ["O", 0.7752, 0.5083, 0.5827], ["O", 0.8367, 0.7534, 0.7947], ["O", 0.2722, 0.7275, 0.3117], ["O", 0.9659, 0.8439, 0.5531], ["Nb", 0.0411, 0.8593, 0.3846], ["La", 0.4455, 0.2535, 0.8165], ["Nb", 0.9351, 0.2221, 0.3191], ["O", 0.3003, 0.6559, 0.4165], ["La", 0.6343, 0.7284, 0.8435], ["O", 0.2872, 0.3191, 0.6472], ["Nb", 0.4469, 0.8016, 0.5677], ["Nb", 0.8147, 0.284, 0.539], ["O", 0.69, 0.2657, 0.8224], ["O", 0.0082, 0.5435, 0.2338], ["La", 0.1092, 0.2291, 0.7265], ["O", 0.5024, 0.8252, 0.4921], ["La", 0.1591, 0.1758, 0.449], ["O", 0.4908, 0.2311, 0.6459], ["La", 0.2097, 0.5217, 0.2643], ["La", 0.4298, 0.652, 0.7073], ["O", 0.1923, 0.3912, 0.4811], ["O", 0.4793, 0.4044, 0.5191], ["La", 0.375, 0.9795, 0.6825], ["O", 0.603, 0.4977, 0.8426], ["La", 0.5073, 0.0735, 0.3074], ["La", 0.7204, 0.8072, 0.3176], ["O", 0.6418, 0.1123, 0.7128], ["O", 0.9513, 0.9307, 0.4266], ["O", 0.1841, 0.0298, 0.3561], ["La", 0.4319, 0.5707, 0.471], ["La", 0.681, 0.6566, 0.5835], ["O", 0.9278, 0.7593, 0.3282], ["La", 0.8254, 0.4792, 0.3064], ["Nb", 0.0986, 0.6007, 0.7253], ["O", 0.7618, 0.2105, 0.3052], ["O", 0.6568, 0.5732, 0.2944], ["O", 0.9157, 0.0339, 0.3067], ["La", 0.693, 0.4637, 0.4648], ["O", 0.8298, 0.629, 0.7036], ["O", 0.9939, 0.2271, 0.3903], ["Nb", 0.4879, 0.4355, 0.3269], ["O", 0.7216, 0.1899, 0.6037], ["O", 0.4508, 0.9426, 0.3835], ["O", 0.4299, 0.598, 0.3245], ["O", 0.32, 0.3309, 0.2886], ["O", 0.4692, 0.7729, 0.8988], ["O", 0.1405, 0.1466, 0.5458], ["O", 0.5596, 0.5439, 0.6656], ["O", 0.4195, 0.7316, 0.2204], ["O", 0.6153, 0.9695, 0.8171], ["Nb", 0.7176, 0.1374, 0.7821], ["Nb", 0.8462, 0.8015, 0.7175], ["O", 0.3522, 0.0331, 0.7703], ["O", 0.4091, 0.9569, 0.5616], ["O", 0.3498, 0.3351, 0.7491], ["O", 0.6636, 0.8739, 0.5705], ["O", 0.5587, 0.3084, 0.32], ["O", 0.0817, 0.6662, 0.6599], ["La", 0.3632, 0.8296, 0.822], ["O", 0.5578, 0.8847, 0.294], ["O", 0.2947, 0.0797, 0.4719], ["O", 0.2443, 0.6937, 0.538], ["O", 0.6116, 0.8, 0.3944], ["O", 0.0254, 0.4318, 0.3284], ["Nb", 0.4167, 0.7576, 0.3571], ["O", 0.062, 0.271, 0.2595], ["O", 0.4139, 0.6091, 0.5749], ["La", 0.7439, 0.913, 0.475], ["O", 0.3229, 0.0468, 0.243], ["O", 0.9112, 0.4641, 0.4967], ["O", 0.9989, 0.137, 0.6365], ["O", 0.6866, 0.8234, 0.7222], ["La", 0.1694, 0.3728, 0.5777], ["O", 0.8709, 0.169, 0.5085], ["O", 0.48, 0.4357, 0.4016], ["O", 0.2916, 0.9789, 0.8764], ["O", 0.1961, 0.9988, 0.6277], ["O", 0.4796, 0.8453, 0.6455], ["O", 0.3002, 0.7642, 0.7314], ["O", 0.0245, 0.9646, 0.7332], ["O", 0.4413, 0.671, 0.7962], ["O", 0.0735, 0.6834, 0.7923], ["La", 0.7611, 0.3805, 0.6612], ["La", 0.7969, 0.5178, 0.7956], ["Nb", 0.0452, 0.0004, 0.5989], ["O", 0.9025, 0.8947, 0.8839], ["H", 0.3156, 0.9926, 0.2116], ["H", 0.025, 0.6223, 0.2119], ["H", 0.4868, 0.7224, 0.1988], ["H", 0.482, 0.8049, 0.2528], ["H", 0.2842, 0.9747, 0.9148], ["H", 0.5185, 0.8582, 0.9195], ["H", 0.9283, 0.9581, 0.9137], ["H", 0.1268, 0.1947, 0.8503]]}, "definitions": "The barrier for holes is the channel's valence edge less the insulator's, and that for electrons is the insulator's conduction edge less the channel's. By our own rule, the glass's valence edge passes over one filled level for every 20 anions, which in oxides usually puts it 0.2 to 0.7 eV under the highest, and with nitrogen can put it further. Its conduction edge passes over up to as many empty levels that are spread over fewer than ten atoms.", "run_times": ["r²SCAN and HSE06 on the channel in our DFT code, 2 runs (3 to 12 atoms): 8 to 30 s each on 16 vCPUs (AMD EPYC, Intel Xeon).", "melt, quench and vibrations of the glass with PET-MAD, 6 runs (95 atoms): 1,487 to 1,831 s each on 4 vCPUs (AMD EPYC, Intel Xeon).", "r²SCAN relaxation of the glass in our DFT code, 6 runs (95 atoms): 283 to 873 s each on 16 vCPUs (AMD EPYC, Intel Xeon).", "levels of the glass in our DFT code, once with HSE06 and twice with dielectric-dependent PBE0, 6 runs (95 atoms): 254 to 528 s each on 16 vCPUs (AMD EPYC, Intel Xeon).", "melt and quench of the film with PET-MAD, 16 runs (113 atoms): 694 to 1,954 s each on 4 vCPUs (AMD EPYC, Intel Xeon).", "relaxation of the sheet on the film with PET-MAD and D3, 16 runs (149 atoms): 241 to 1,990 s each on 4 vCPUs (AMD EPYC, Intel Xeon).", "r²SCAN+rVV10 relaxation of the stack in our DFT code, 16 runs (149 atoms): 72 to 165 s each on 16 vCPUs (AMD EPYC)."]}